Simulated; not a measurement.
{"formula": "LaY2Ni2", "space_group": "C2/c", "property": "plasma frequency and Fermi velocity", "method": {"name": "r²SCAN", "program": "The DFT code and BoltzTraP2 26.3.1", "known_error": "In our tests on 28 metals, its plasma frequencies missed the measured ones by 13% in the median and were mostly too high, most of all in the magnets Fe and FeSn, at 1.7 and 2.6 times the measured."}, "notes": ["BoltzTraP2 interpolated the bands from 1969 irreducible k-points. The sums over the Fermi surface are at 300 K, without spin–orbit coupling. The plasma frequency is Drude's, unscreened. All electrons are taken to have one mean free path λ, which isn't calculated. Correlations that make electrons heavier are left out."], "structure": {"cell": {"a": 11.623, "b": 5.866, "c": 7.18, "beta": 100.35}, "sites": [["La", "4e", 0, 0.0711, 0.25], ["Y", "8f", 0.1646, 0.4038, 0.6537], ["Ni", "8f", 0.1715, 0.1089, 0.0232]], "relaxed_in": "r²SCAN", "starting_structure": "a calculated one from the Alexandria database"}, "values": {"plasma_frequency_eV": 2.38, "rms_fermi_velocity_1e5_m_per_s": 2.63, "resistivity_times_mean_free_path_1e-16_ohm_m2": 24.4, "lowest_plasma_frequency_eV": 2.05, "highest_plasma_frequency_eV": 2.86, "resistivity_times_mean_free_path_along_best_axis_1e-16_ohm_m2": 19.0, "resistivity_times_mean_free_path_along_worst_axis_1e-16_ohm_m2": 30.1}, "ground_state": {"method": "r²SCAN", "program": "dft", "energy_above_hull_meV_per_atom": 62, "magnetic_order": "none"}, "notes_on_the_results": {"notes": ["The plasma frequency is 2.86 eV at 5° from the normal to the bc plane, 2.14 along b and 2.05 at 5° from c, with a root mean square of 2.38. On their own k-mesh, these sums have 0.76 states per eV and atom at the Fermi level.", "The resistivity times λ is 19.0 × 10⁻¹⁶ Ω m² at 4° from the normal to the bc plane, 27.0 along b and 30.1 at 4° from c, with a harmonic mean of 24.4."]}, "run_times": {"this_property": ["r²SCAN single point with band energies, 8 runs (10 atoms, 240 k-points): from 13 s (bands at 86 k-points) to 37 s (bands at 985 k-points) on 16 vCPUs (AMD EPYC), summing to 3.3 min.", "BoltzTraP2, band interpolation and Boltzmann transport, 4 runs (10 atoms, 7 bands): from 2 s (86 irreducible k-points) to 17 s (1,969 irreducible k-points) on 4 vCPUs (AMD EPYC), summing to 25 s.", "Together these used 54 vCPU-minutes."]}}